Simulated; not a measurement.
{"formula": "Zr6Ru7Ga16", "space_group": "Fm-3m", "property": "vacancy", "of": {"defect": "Ga vacancy", "site": ["Ga", "32f", 0.1238, 0.1238, 0.1238], "ends_as": "Ru on Ga's site beside a vacancy of Ru", "charge": 0}, "method": {"name": "r²SCAN supercell, relaxed in a fixed cell", "program": "dft", "known_error": "In 25 pure metals the vacancy's energy was 0.3 eV from the measured one on average and up to 1.1 eV off; no alloy or metallic compound was checked, and of magnetic compounds only two oxides, whose O vacancies were 0.3 and 0.9 eV too high."}, "notes": ["It is in a supercell of 58 atoms that repeats every 8.7 Å.", "In the compound the chemical potential of Ga is at most its element's, and wherever it is lower, the vacancy costs less by as much.", "An element's sites are numbered in the order in which the structure lists them."], "structure": {"cell": {"a": 12.322}, "sites": [["Zr", "24e", 0.2833, 0, 0], ["Ru", "4a", 0, 0, 0], ["Ru", "24d", 0, 0.25, 0.25], ["Ga", "32f", 0.1238, 0.1238, 0.1238], ["Ga", "32f", 0.3445, 0.3445, 0.3445]], "relaxed_in": "r²SCAN", "starting_structure": "a calculated one from the Materials Project"}, "values": {"formation_energy_with_its_atom_put_in_its_element_eV": 0.53, "the_same_with_no_atom_moved_eV": 2.18, "element_as": "α-Ga (space group Cmce)", "change_of_net_moment_muB": 0.0}, "ground_state": {"method": "r²SCAN", "program": "dft", "energy_above_hull_meV_per_atom": 64, "magnetic_order": "none"}, "notes_on_the_results": {"notes": ["Of the sites that DFT relaxed, the cheapest is Ga1.", "Relaxing moves the nearest atoms: 4 Ru by between 2.48 Å inwards and 0.20 Å outwards; 6 Ga by 0.15 to 0.28 Å inwards; 3 Zr by 0.04 Å outwards. One Ru atom moves into the empty site and leaves its own, so the defect is an antisite beside a vacancy of Ru. The distances that shorten by 0.4 Å or more, to under 3.6 Å, are 3 Ru–Zr from 3.49 to 2.93 Å, 3 Ru–Ru from 4.36 to 2.93 Å and 3 Ga–Ru from 5.04 to 2.74 Å.", "The vacancy is set against the supercell relaxed without it, which lies 0.04 eV under the undistorted crystal. One Ga lies 8.7 Å away, about as far as the supercell reaches, yet its bond to one Ga, which is 6.9 Å from the defect, goes from 3.05 to 3.21 Å. So the distortion may be that of the defect and its copies together, and a lone one's may differ. A learned potential (PET-OMat) gave DFT its first guesses. It also pushed the atoms around this vacancy to look for other minima, and the lowest that it reached in that way led DFT to the form that counts. Such a search can miss a still lower one. Also relaxed: Ga1 from its first guess, 1.05 eV higher (its largest move is Zr's 0.48 Å and its shortest new contact is Ru–Zr at 3.01 Å); Ga2, 1.30 eV higher (its largest move is Ru's 0.22 Å). That comparison is only on the relaxation's coarser k-points."]}, "run_times": {"this_property": ["The learned potential PET-OMat, relaxations of a supercell with a vacancy (57 atoms, 2 defect positions): 50 s on 16 vCPUs (AMD EPYC).", "r²SCAN relaxation in a fixed cell, 5 runs (25 k-points): from 96 s to 3.8 min (both of those: 57 atoms, 10 steps) on 16 vCPUs, summing to 12 min.", "r²SCAN single point, 13 runs: from 22 s (57 atoms, 25 k-points) to 3.4 min (57 atoms, 200 k-points) on 16 vCPUs, summing to 25 min.", "r²SCAN single point (29 atoms, 50 k-points): 28 s on 4 vCPUs (Intel Xeon).", "Together these used 10 vCPU-hours.", "Its runs, timed or not, include those on the perfect crystal, but not any shared ones behind its element's energy."]}}